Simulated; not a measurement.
{"defect": "a dangling bond on Si, backed by two O and one Si", "passivant": "Sb in place of the Si", "place": "0.9 Å into the amorphous SiO₂ from interface 1, Si(001) under SiO₂", "stack": "SiO₂ on Si(001) (model 2)", "series": ["one dangling bond's passivants (at H134, a dangling bond on Si, backed by two O and one Si) in a stack of SiO₂ on Si(001) (model 2), by the passivant"], "model": "The clean cell has 257 atoms and is 12.2 × 12.2 Å in the plane. It repeats 18 Å of Si and 12 Å of amorphous SiO₂, with no vacuum. In the plane the Si has r²SCAN's lattice constant (a = 5.444 Å). The film is one small, fully bonded network of about 2.2 g/cm³, which stands in for the glass. The channel's atoms with one, two and three bonds to O number 5, 4 and 3 at interface 1, and 3, 4 and 5 at interface 2. The cell is one of 48 networks that were annealed by switching bonds under a model of springs, with six H atoms on chosen sorts of site. The learned potential PET-MAD relaxed the lowest, and r²SCAN chose among eight for a low energy, a clean gap, a small field in the channel and a usual density. The cell was aged until 47 anneals and pushes with PET-MAD proposed nothing that r²SCAN put 0.01 eV lower. r²SCAN then relaxed its atoms and its period. A real interface has many local structures, and this is only one.", "method": "Plane-wave PAW DFT in our DFT code, with waves that fade out about a cutoff of 510 eV and end at 561, the one k-point (¼, ¼, ¼) and 0.01 eV of Gaussian smearing. The meta-GGA r²SCAN and the screened hybrid HSE06 each relaxed all the atoms, at a fixed lattice. The learned potential PET-MAD, which knows no charge, relaxed 11 starts of the bare defect and 15 with the passivant, and proposed their forms. Rough neutral single points, and then the relaxed states' orbitals, suggested which charges could be stable with the Fermi level between about -1.6 and 2.7 eV on HSE06's scale below. No charge past ±4 was tried, nor past ±2 in a cell that differs from the clean one only by an O atom or an added H. r²SCAN relaxed the likeliest forms, and any that were built by rule, with the charge +1, 0 or −1 when bare and +2, +1, 0, −1 or −2 with the passivant. HSE06 relaxed the lowest of them, and further starts. Each charge's lowest state was then solved again with a free spin and a search for lower electronic states. A charge counts only if it stays at the defect, and its periodic images are removed by this study's own solution of Komsa and Pasquarello's model for layered dielectrics. The single points are only of the charges that HSE06 holds. So small a cell can't show a shallow level. A layer's band edges are calculated apart, in the same functional on a k-mesh, and lined up by the potential at its inner atoms. They are the bulk material's, and lack a thin layer's confinement, though a monolayer's are those of the lone sheet. A crystal's have r²SCAN's shift from spin–orbit coupling, which nothing else has, and a glass's lie in the tails of its bands. No energy has vibrations or temperature.", "known_errors": "Against 10 measured activation energies of H₂'s reaction with dangling bonds and of the H's loss, with zero-point terms, HSE06 was 0.35 eV off on average (16% of their size). That missed our marks, but beat predicting no change between like cases. The others' mean misses were: HISS 0.36 eV (17%), r²SCAN 0.39 eV (18%). At the Si and Ge of a channel, its barriers counted from H₂ in the gas were on average 0.33 eV too low (21%), and its energies to free an H atom 0.48 eV too high (18%). Some of the measured barriers count from H₂ dissolved in the oxide, which could move that first error by 0.1 eV (6%) either way. Those are all in Si, SiGe, SiC or SiO₂, and no other material's, passivant's or step's energy was checked. r²SCAN's anharmonic X–H stretches were on average 2.6% from 12 measured ones, some of them on free surfaces. That failed our check, as it did no better between like cases than predicting no change. Against 10 measured levels of dangling bonds at Si and SiC under SiO₂, HSE06 was 0.58 eV off on average (28% of the gap). That failed our check, as it did no better between like cases than predicting no change. On Si its +1/0 levels were on average 0.31 eV too low (28%), and its 0/−1 levels 0.13 eV too high (12%). On SiC those of a C adatom over a second-layer C, which may not be the measured centre, were 2.01 eV too high (62%). Against 46 measured levels of main-group defects in bulk crystals, placed in the middle of such stacks' channels, HSE06 gave a value for 43, and was 0.13 eV off on average (7% of the gap). That missed our marks, but beat predicting no change between like cases. Against 24 measured levels of transition metals placed likewise, HSE06 was 0.18 eV off on average (13% of the gap). That passed our check. Against 9 measured levels in insulators, which are less surely assigned, HSE06 gave a value for 7, and was 0.54 eV off on average (8% of the insulator's calculated gap), mostly too low. That missed our marks, but beat predicting no change between like cases. Against 36 measured valence offsets at insulators, HSE06 was 0.73 eV off on average (36% of their size), mostly too low. That missed our marks, but beat predicting no change between like cases. HSE06's isotropic hyperfine couplings were a median of 22% from 9 measured ones. That missed our marks, but beat predicting no change between like cases. This stack's HSE06 barrier for holes from Si into amorphous SiO₂, as a mean over its interfaces, is 0.73 eV (16%) under the median of 4 laboratories' measurements. This stack's HSE06 barrier for electrons from the valence edge of Si into amorphous SiO₂, as a mean over its interfaces, is 0.51 eV (12%) under the median of 2 laboratories' measurements. A 4×4 k-mesh moved r²SCAN's formation energies of seven defects by up to 0.03 eV (about 1%) in a stack on Si that is 12 Å wide, and a Si vacancy's by 0.18 eV (about 5%) in one of 11 Å. The search for forms had one round unless the method says two, and it can miss a lower one, above all in a glass. After one round, a harder search put some charge over 0.1 eV lower in r²SCAN in 18 of 70 random defects, by 0.55 eV on average (19% of those formation energies) and up to 1.3. After two, a third round did so in 8 of 50 others, by 0.47 eV on average (23% of those formation energies) and up to 1.0. A state with fewer than two unpaired electrons had our DFT code's light search for lower electronic states, and its standard one lowered none of 180 such states. In 139 defects, VASP's r²SCAN levels on the same structures differed by 0.02 eV on average (0.8% of the first layer's HSE06 gap). In 73 cases drawn at random, a wider search from another seed found a passivated form over 0.1 eV lower in r²SCAN for 21, by up to 3.44 eV (74% of its binding energy). In 69 cases, VASP's r²SCAN binding energy on the same structures differed by 0.03 eV on average (0.5%).", "notes": ["Where a charge has rebonded, that goes into its binding and reaction energies too.", "Bare: In HSE06's charge +1 every held start rebonded, so that the defect left the site at which it was made, or spread into the glass. A level to a charge that stayed includes that rearrangement, which needn't be undone when the carrier returns.", "Bare: In r²SCAN charge 0 lies 1.61 eV lower, by its relaxation alone, once the defect has moved to a site nearby, which isn't counted here.", "Bare: In r²SCAN charge −1 lies 1.92 eV lower, by its relaxation alone, once the defect has moved to a site nearby, which isn't counted here.", "Bare: The defect may have further levels in its own layer's wider gap, since a charge whose orbital lies in the bands of Si can't be kept on it here.", "Bare: At a level outside the gap of Si, one of the two charges would in time give its carrier to those bands. It stays at the defect here, since this thin cell's gap is wider or its own atoms hold it.", "With the passivant: Other charges were tried only in r²SCAN, which gave none that HSE06 took up. This cell can't show a shallow level.", "With the passivant: The defect may have further levels in its own layer's wider gap, since a charge whose orbital lies in the bands of Si can't be kept on it here."], "conventions": "Edges, levels and orbitals count from each functional's own valence edge of Si, where that layer comes nearest to the bare defect. A built-in field makes that edge vary with depth, which moves any energy that changes the charge. A binding energy is what it takes to remove the passivant, and a reaction energy is negative where passivation gives energy off. A solid element has its r²SCAN structure, a dense k-mesh, and no spin unless it's Cr, Mn, Fe, Co or Ni. An energy at an edge or at mid-gap has the Fermi level there in Si, and each defect in its lowest held charge. Atoms keep their numbers in the clean stack, added ones follow those, and z runs across the layers. Each near atom is at its periodic image nearest the defect, so a bond may cross the cell's edge. An IAO charge is an atom's charge in our DFT code's intrinsic atomic orbitals.", "band_edges_eV": {"HSE06": {"Si": {"valence": 0.0, "conduction": 1.13}, "amorphous SiO₂": {"valence": -3.77, "conduction": 3.71}}, "HISS": {"Si": {"valence": 0.0, "conduction": 1.41}, "amorphous SiO₂": {"valence": -4.25, "conduction": 4.29}}, "TASK": {"Si": {"valence": 0.0, "conduction": 1.0}, "amorphous SiO₂": {"valence": -3.49, "conduction": 5.01}}, "r²SCAN": {"Si": {"valence": 0.0, "conduction": 0.76}, "amorphous SiO₂": {"valence": -3.16, "conduction": 3.2}}, "G₀W₀ from HSE06, in the bulk crystal, on HSE06's scale, with no like correction to the defect's levels": {"known_error": "G₀W₀'s edges aren't shown to be better than the hybrids'. It has no vertex terms or vibrations, its gap of Si is 1.41 eV, or 26% over the 1.12 measured at room temperature, and a start from r²SCAN made seven crystals' gaps 6 to 15% narrower.", "Si": {"valence": -0.55, "conduction": 0.86}}}, "reaction_energy_at_mid-gap_eV": {"exchanging atoms with rhombohedral Sb and Si": {"HSE06": 2.21, "HISS": 2.41, "r²SCAN": 2.15}}, "effect on the gap of Si": {"bare, it has the charge +1 across the gap, as a fixed charge or an ionised donor; with the passivant, it is neutral across the gap": ["HSE06", "HISS", "r²SCAN"]}, "lowest_held_charges_as_the_Fermi_level_rises_through_that_gap": {"bare": {"HSE06": ["+1"], "HISS": ["+1"], "TASK": ["+1"], "r²SCAN": ["+1"]}, "passivated": {"HSE06": ["0"], "HISS": ["0"], "r²SCAN": ["0"]}}, "charge_transition_levels_eV": {"bare": {"+1/0, which are never the lowest together in HSE06": {"HSE06": 1.75, "HISS": 1.96, "TASK": 1.69, "r²SCAN": 1.53}, "+1/−1": {"HSE06": 1.53, "HISS": 1.82, "TASK": 1.45, "r²SCAN": 1.29}, "0/−1, which are never the lowest together in HSE06": {"HSE06": 1.31, "HISS": 1.68, "TASK": 1.21, "r²SCAN": 1.05}}, "passivated": "No deep level was found."}, "agreement_of_the_functionals": {"all_give_the_reaction_with_the_elements_one_sign": true, "all_give_one_effect_on_the_gap": true}, "bare_at_mid-gap_in_HSE06": [{"charge": "+1", "net_spin_moment_mu_B": 0, "atoms": [{"atom": "Si133", "bonds_angstrom": {"O234": 1.628, "O215": 1.642, "O256": 1.655, "Si126": 2.421}, "bond_angles_degrees": [105.8, 108.0, 109.0, 109.1, 112.2, 112.7], "iao_charge": 1.48, "iao_charge_in_the_clean_stack": 1.17}, {"atom": "Si120", "bonds_angstrom": {"Si109": 2.289, "Si107": 2.32, "Si5": 2.333}, "bond_angles_degrees": [105.5, 121.0, 124.6], "iao_charge": 0.16, "iao_charge_in_the_clean_stack": 0.48}, {"atom": "O256", "bonds_angstrom": {"Si133": 1.655, "Si115": 1.688}, "bond_angles_degrees": [136.8], "iao_charge": -0.89, "iao_charge_in_the_clean_stack": -0.87}], "new_bonds_angstrom": {"Si133–O256": 1.66}, "broken_bonds_angstrom": {"Si120–O256": 3.2}, "largest_move_of_a_host_atom_angstrom": {"within 5 Å": 1.17, "beyond": 0.24}, "localised_orbitals": [{"eV": 0.29, "spin": "both", "filling": 0.0, "share_on_the_near_atoms": 0.5, "largest_shares": {"Si120": 0.41}}], "included_correction_for_periodic_images_eV": 0.01}], "passivated_in_HSE06": [{"charge": "0", "net_spin_moment_mu_B": 0, "atoms": [{"atom": "Sb258", "bonds_angstrom": {"O234": 1.966, "O215": 1.979, "Si126": 2.736}, "bond_angles_degrees": [95.0, 104.1, 107.7], "iao_charge": 1.13}], "new_bonds_angstrom": {"Si126–Sb258": 2.74, "O215–Sb258": 1.98, "O234–Sb258": 1.97}, "largest_move_of_a_host_atom_angstrom": {"within 5 Å": 0.23, "beyond": 0.1}, "included_correction_for_periodic_images_eV": 0.0, "near_atoms_angstrom": {"Sb258": [0.0, 0.0, 0.0], "O234": [-1.06, -1.64, -0.21], "O215": [1.75, -0.89, -0.27], "Si126": [-0.56, 1.45, -2.25], "O211": [2.63, 1.51, -0.52], "Si153": [3.09, 0.0, -0.17], "O244": [-0.21, 3.06, 0.49], "Si9": [-1.93, -2.35, 0.96], "Si146": [-1.3, 3.05, -0.73], "O246": [-1.0, -2.71, 2.25], "O243": [-3.19, -1.39, 1.32], "O220": [-2.75, 2.71, -0.08], "O256": [0.6, -1.95, -3.29], "O225": [3.82, 0.08, 1.25], "Si140": [0.83, 4.0, 1.29], "O254": [-4.27, -0.14, -0.8], "O226": [4.19, -0.46, -1.23]}}], "charges_tried_and_not_held_with_the_passivant": {"r²SCAN": {"+2": "a hole lay in the stack's own filled states, wholly or in part", "+1": "a hole lay in the stack's own filled states, wholly or in part", "−1": "an electron lay in the stack's own empty states, wholly or in part", "−2": "an electron lay in the stack's own empty states, wholly or in part"}}, "run_times": ["r²SCAN relaxation in our DFT code, 9 runs (256 to 257 atoms): 65 to 170 s each on 16 vCPUs (AMD EPYC).", "search of the defect's forms with the learned potential PET-MAD, 2 runs (256 atoms): 309 to 336 s each on 16 vCPUs (AMD EPYC).", "r²SCAN single point with a search for lower states in our DFT code, 4 runs (256 to 257 atoms): 113 to 255 s each on 16 vCPUs (AMD EPYC).", "r²SCAN rough single points on the proposed forms in our DFT code, 4 runs (256 atoms): 18 to 277 s each on 16 vCPUs (AMD EPYC, Intel Xeon).", "r²SCAN relaxation in our DFT code (256 atoms): 20 s on one H200.", "HSE06 relaxation in our DFT code, 4 runs (256 to 257 atoms): 17 to 28 s each on one H200.", "HSE06 single point with a search for lower states in our DFT code, 3 runs (256 to 257 atoms): 31 to 37 s each on one H200.", "HSE06 single point with a search for lower states in our DFT code, 2 runs (256 atoms): 35 to 52 s each on one H100.", "HISS single point with a search for lower states in our DFT code, 2 runs (256 atoms): 50 to 71 s each on one H100.", "HISS single point with a search for lower states in our DFT code, 3 runs (256 to 257 atoms): 46 to 67 s each on one H200.", "TASK single point with a search for lower states in our DFT code, 4 runs (256 to 257 atoms): 122 to 213 s each on 16 vCPUs (AMD EPYC).", "r²SCAN relaxation in our DFT code, 6 runs (256 atoms): 12 to 20 s each on one H100.", "r²SCAN single point with a search for lower states in our DFT code (256 atoms): 12 s on one H100.", "HSE06 relaxation in our DFT code (256 atoms): 16 s on one H100."]}